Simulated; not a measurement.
{"formula": "CeYbAl2O6", "space_group": "Imm2", "property": "orbital make-up of the electronic states", "method": {"name": "r²SCAN+U (U = 1 eV on Ce), with Löwdin's projections of the states", "program": "dft", "known_error": "We haven't tested it with a U on an f shell, and without a U another choice of orbitals often changes a share by 10 to 60% of itself, and typically moves a centre by 0.1 eV, or by 0.3 for an early metal's d and 0.7 for a metal's p."}, "notes": ["The DFT code projects the states on free atoms' orbitals, made orthogonal by Löwdin's method, and our own script averages over energy, so counts and shares are approximate.", "A shell's centre is the mean energy of the middle 80% of its filled states, over all its element's atoms, and its marks are the means around their 10% and 90% points. Its count includes its share of the bonds, so a formally empty shell has one too.", "What a shell has below the lowest energy that is counted, as in the 2s bands of N, O and F, is left out, so its count can be short.", "Energies are from the Fermi level, and states are counted down to −12 eV. A shell may have gaps between its marks, so its centre is a mean and needn't be a level. Weight in a distant band can pull a mark far out, and the centre too.", "The U lowers the filled states of the shell that it acts on and raises the empty ones, so these figures depend on its size.", "Densities of states are of both spins, and are converged to about 5%, except beside narrow peaks and in dips. Those at the Fermi level are averaged over about 0.1 eV, so beside a steep edge they take in its tail.", "Most metals' empty p shells aren't projected on, so their neighbours' counts and shares take in part of that weight.", "The d shells of Ce and Yb are wide enough to take in part of the neighbours' states, so their weight in the filled states and at the Fermi level can be too high.", "These states are calculated without spin–orbit coupling, which would split Ce 4f and Yb 4f.", "The remaining notes are on the crystal's structure and ground state.", "r²SCAN binds trivalent Yb too weakly, by about 0.6 eV for each Yb atom beyond its usual error, and divalent YbCl₂ by 0.4, in our tests against measurement. It also puts Yb's filled 4f levels too high, which narrows the gap of a compound of divalent Yb or closes it.", "r²SCAN+U can choose the wrong magnetic order, or give one to a crystal that really has none."], "caution": "The crystal's structure or ground state is in some doubt; see the notes after the results.", "values": {"filled_shells": {"Ce 5d": {"electrons_per_atom": 1.3, "centre_eV": -4.69, "lower_mark_eV": -6.7, "upper_mark_eV": -2.7}, "Ce 4f": {"electrons_per_atom": 1.1, "centre_eV": -0.88, "lower_mark_eV": -4.1, "upper_mark_eV": 0.0}, "Yb 5d": {"electrons_per_atom": 1.0, "centre_eV": -4.54, "lower_mark_eV": -7.0, "upper_mark_eV": -2.5}, "Yb 4f": {"electrons_per_atom": 13.3, "centre_eV": -1.46, "lower_mark_eV": -2.3, "upper_mark_eV": -0.8}, "Al 3p": {"electrons_per_atom": 0.6, "centre_eV": -5.8, "lower_mark_eV": -7.4, "upper_mark_eV": -3.8}, "O 2p": {"electrons_per_atom": 5.0, "centre_eV": -4.12, "lower_mark_eV": -6.7, "upper_mark_eV": -2.4}}, "states_at_the_fermi_level_per_eV_per_atom": 0.93, "mean_states_per_eV_per_atom_in_ranges_from_the_fermi_level": {"−1.5 to 0 eV": 0.41, "−0.3 to 0 eV": 0.33, "0 to 0.3 eV": 0.34, "0 to 1.5 eV": 0.23}, "shares_at_the_fermi_level_percent": {"Ce 4f": 49, "Yb 4f": 48, "O 2p": 3}, "states_at_the_fermi_level_per_eV_per_atom_of_its_element": {"Ce 5d": 0.011, "Ce 4f": 4.51, "Yb 5d": 0.025, "Yb 4f": 4.45, "Al 3p": 0.003, "O 2p": 0.045}}, "structure": {"cell": {"a": 5.255, "b": 7.452, "c": 5.284}, "sites": [["Ce", "2a", 0, 0, 0], ["Yb", "2b", 0, 0.5, 0.0179], ["Al", "4d", 0, 0.2506, 0.5045], ["O", "2a", 0, 0, 0.4339], ["O", "2b", 0, 0.5, 0.5864], ["O", "8e", 0.2455, 0.2911, 0.2487]], "relaxed_in": "r²SCAN+U (U = 1 eV on Ce)", "starting_structure": "a guess, made by putting other elements into another crystal's structure, and relaxing or resizing it with learned potentials"}, "ground_state": {"method": "r²SCAN+U", "program": "dft", "energy_above_hull_meV_per_atom": 17, "magnetic_order": "antiferromagnetic"}, "notes_on_the_results": {"notes": ["Within 1.5 eV of the Fermi level the density of states, per eV and atom and averaged over about 0.1 eV, is highest (2.72) at the lower end of that range. Unaveraged, it is under 0.002, as in a gap or a very light band, from about +0.08 to +1.38 eV.", "The remaining notes are on the crystal's structure and ground state.", "An order of the f orbitals shifts atoms by up to 0.05 Å, which is averaged out in the structure that is given.", "The electrons with a U may settle in several states, and this is the lowest that a search found in this cell.", "The crystal comes out as a metal with its U, which suits insulators: a U favours moments, and an order of charges or orbitals that would open a gap can be missed."]}, "run_times": {"this_property": ["r²SCAN+U single point with density of states, with its SCF unconverged (20 atoms, 256 k-points, 1,800-point k-mesh for the density of states, spin-polarised): 7.8 min on 16 vCPUs (Intel Xeon).", "r²SCAN+U single point with density of states (20 atoms, 256 k-points, 1,800-point k-mesh for the density of states, spin-polarised): 23 min on 32 vCPUs (Intel Xeon).", "Together these used 14 vCPU-hours."]}}